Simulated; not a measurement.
{"formula": "Cd5SeS4", "space_group": "R3m", "property": "Seebeck coefficient against doping and temperature", "of": {"carriers": "holes"}, "method": {"name": "Boltzmann equation at a constant relaxation time, on r²SCAN's bands with spin–orbit coupling and without rVV10", "program": "The DFT code and BoltzTraP2 26.3.1", "known_error": "In our only tests with gaps over 1 eV in r²SCAN, on three oxides and TiCoSb, whose gaps reach 2.2 eV, it fell short of all 14 measured coefficients, typically by a third. Our checks add no k-points between the lines that a note describes, so a value can occasionally be off by several times what they show, above all where many bands cross near an edge, as in a supercell."}, "notes": ["Each mass is that of one parabolic band with as many holes and the same conductivity or Seebeck coefficient.", "While one sign of carrier conducts, the coefficient depends on how the relaxation time changes with energy, and not on its length. The second set of values has scattering in proportion to the density of states, which in doped crystals missed measurements by more, nearly always falling short, and sometimes had the wrong sign.", "Doping only moves the Fermi level in the static crystal's bands, which is crude at 10²¹ per cm³. Phonon drag and polarons are left out, and whether the crystal can be so doped or so heated isn't calculated.", "The remaining notes are on the crystal's structure and ground state.", "The gap in r²SCAN+rVV10 is typically 20 to 30% too narrow, by our tests."], "caution": "Some of these results are doubtful; see the notes after them.", "values": {"net_doping_per_cm3": [1e+18, 1e+19, 1e+20, 1e+21], "seebeck_coefficient_microvolt_per_K": {"300 K": [433, 237, 74, 28], "600 K": [526, 330, 157, 63], "900 K": [593, 403, 221, 99]}, "seebeck_coefficient_with_scattering_by_density_of_states_microvolt_per_K": {"300 K": [406, 208, 33, 7], "600 K": [476, 279, 96, 20], "900 K": [469, 333, 148, 34]}, "seebeck_coefficient_by_axis_microvolt_per_K": {"a": {"300 K": [433, 237, 74, 24], "600 K": [526, 330, 156, 56], "900 K": [592, 400, 217, 90]}, "c": {"300 K": [480, 283, 134, 177], "600 K": [783, 590, 432, 221], "900 K": [674, 718, 515, 235]}}, "conductivity_over_relaxation_time_1e18_per_ohm_m_s": {"300 K": [0.041, 0.39, 2.7, 18], "600 K": [0.029, 0.29, 2.4, 18], "900 K": [0.024, 0.24, 2.2, 17]}, "conductivity_over_relaxation_time_by_axis_1e18_per_ohm_m_s": {"a": {"300 K": [0.061, 0.59, 4.0, 27], "600 K": [0.044, 0.43, 3.6, 25], "900 K": [0.036, 0.35, 3.2, 24]}, "c": {"300 K": [9.8e-05, 0.00099, 0.0097, 1.3], "600 K": [0.00018, 0.0018, 0.024, 2.4], "900 K": [0.00073, 0.0065, 0.08, 3.3]}}, "undoped_seebeck_coefficient_microvolt_per_K": {"600 K": -693, "900 K": -497}, "undoped_seebeck_coefficient_with_scattering_by_density_of_states_microvolt_per_K": {"600 K": -934, "900 K": -634}, "undoped_seebeck_coefficient_by_axis_microvolt_per_K": {"a": {"600 K": -563, "900 K": -411}, "c": {"600 K": -1021, "900 K": -708}}, "undoped_conductivity_over_relaxation_time_1e18_per_ohm_m_s": {"600 K": 7e-05, "900 K": 0.0044}, "undoped_conductivity_over_relaxation_time_by_axis_1e18_per_ohm_m_s": {"a": {"600 K": 7.5e-05, "900 K": 0.0047}, "c": {"600 K": 5.9e-05, "900 K": 0.0038}}, "undoped_carriers_of_each_sign_per_cm3": {"600 K": 350000000000000.0, "900 K": 2.4e+16}, "fermi_level_below_the_valence_band_top_eV": {"300 K": [-0.08, -0.02, 0.08, 0.36], "600 K": [-0.21, -0.09, 0.06, 0.35], "900 K": [-0.37, -0.19, 0.01, 0.33]}, "conductivity_mass_in_electron_masses": {"300 K": [0.69, 0.72, 1.0, 1.6], "600 K": [0.97, 0.99, 1.2, 1.6], "900 K": [1.2, 1.2, 1.3, 1.6]}, "seebeck_mass_in_electron_masses": {"300 K": [0.63, 0.61, 0.55, 0.93], "600 K": [0.65, 0.65, 0.71, 1.1], "900 K": [0.76, 0.76, 0.83, 1.2]}, "highest_power_factor_over_relaxation_time_1e10_W_per_m_K2_s": {"300 K": 2.7, "600 K": 7.9, "900 K": 17}, "doping_at_that_power_factor_per_cm3": {"300 K": 5e+20, "600 K": 5e+20, "900 K": 1e+21}, "seebeck_coefficient_at_that_power_factor_microvolt_per_K": {"300 K": 55, "600 K": 91, "900 K": 99}, "with_a_coefficient_of_at_least_100_microvolt_per_K": {"highest_power_factor_over_relaxation_time_1e10_W_per_m_K2_s": {"300 K": 2.4, "600 K": 7.6, "900 K": 17}, "doping_at_that_power_factor_per_cm3": {"300 K": 2e+19, "600 K": 4e+20, "900 K": 1e+21}, "seebeck_coefficient_at_that_power_factor_microvolt_per_K": {"300 K": 177, "600 K": 101, "900 K": 101}}, "gap_of_these_bands_eV": 1.11}, "structure": {"cell": {"a": 4.171, "c": 51.13}, "sites": [["Cd", "3a", 0, 0, 0], ["Cd", "3a", 0, 0, 0.1965], ["Cd", "3a", 0, 0, 0.3987], ["Cd", "3a", 0, 0, 0.5955], ["Cd", "3a", 0, 0, 0.7976], ["Se", "3a", 0, 0, 0.6471], ["S", "3a", 0, 0, 0.0494], ["S", "3a", 0, 0, 0.2461], ["S", "3a", 0, 0, 0.4483], ["S", "3a", 0, 0, 0.8472]], "relaxed_in": "r²SCAN+rVV10", "starting_structure": "a calculated one from the Alexandria database"}, "ground_state": {"method": "r²SCAN+rVV10", "program": "dft", "energy_above_hull_meV_per_atom": 7, "magnetic_order": "none"}, "notes_on_the_results": {"notes": ["The bands have a gap of 1.11 eV, against a gap of 1.21 eV without spin–orbit coupling.", "The sums count the calculated bands' states within 1.2 eV of the band edges, with BoltzTraP2's limit on the Fermi function's argument (fd._FD_XMAX) set to 60. For the second set, our script finds the mean squared velocity at each energy in bins of 0.005 meV, on up to eight randomly shifted k-meshes.", "BoltzTraP2 interpolated the bands from 370 k-points that symmetry leaves distinct, and misses further points near the edges by about 1 meV. The crystal's lattice planes lie up to 17.0 Å apart, so each k-point near a band edge was put on a line of 16 across the zone, at right angles to those planes. As a check, the sums were repeated with lines of half as many, and with a Fourier series that is smoother from one line to the next, each time with other random shifts. That changes the given tables of Seebeck coefficients and conductivities by 2% or less, with a coefficient's size taken as at least 86 μV/K and at most 500.", "At 900 K and light doping, the undoped crystal's own electrons and holes shrink the second set's values. Those values then hang on the gap.", "The undoped values hang on the gap, and the coefficient above all on the assumption that electrons and holes have the same relaxation time. At 600 and 900 K they hold only for a perfect crystal, since a real one's defects can outnumber so few carriers. At 300 K so few carriers cross the gap that they aren't given.", "The values without an axis are for grains of all orientations side by side. It can conduct under 5% as well along c as it does at best, so the coefficient there is of little use, and a few carriers of the other sign can set it.", "The highest power factor is sought among the dopings of 10¹⁷ to 10²¹ per cm³ that give the coefficient the carriers' own sign, and leave the Fermi level within 0.5 eV of the gap. At 900 K it is still rising at one of those limits. At 300, 600 and 900 K its coefficient is under 100 μV/K in size, so the carriers' own conduction of heat would leave a poor thermoelectric."]}, "run_times": {"this_property": ["r²SCAN single point, 2 runs (10 atoms): 6 s (49 k-points) and 14 s (196 k-points) on 4 vCPUs.", "r²SCAN single point with band energies, 2 runs (10 atoms, 49 k-points): 8 s (bands at 3 k-points) and 13 s (bands at 28 k-points) on 4 vCPUs.", "r²SCAN+SOC single point with band energies, 5 runs (10 atoms, 49 k-points): from 15 s (bands at 24 k-points) to 72 s (bands at 159 k-points) on 16 vCPUs, summing to 3.4 min.", "BoltzTraP2, band interpolation and Boltzmann transport, 3 runs (10 atoms, 26 bands): from 20 s (194 irreducible k-points) to 62 s (370 irreducible k-points) on 4 vCPUs (AMD EPYC), summing to 2.0 min.", "Together these used 65 vCPU-minutes."]}}